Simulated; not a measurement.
{"formula": "Al2O3", "space_group": "C2/m", "property": "point defect", "of": {"defect": "V on Al's site", "site": ["Al", "4i", 0.342, 0, 0.1828]}, "method": {"name": "r²SCAN supercell at one k-point, searched from several starting structures in PBEsol, relaxed in VASP, given its energies by single points in our DFT code, corrected for its size, and set against HSE06's band edges, with VASP's changes of energy in a larger supercell of 190 atoms", "program": "VASP 6.6.1 for the supercells' structures, with our DFT code for their energies, our DFT code for the band edges and the permittivity, and pydefect 0.10.1 for the correction", "known_error": "Twenty-nine levels of Ti to Cu, nearly all in tetrahedral semiconductors, were 0.2 eV from measured ones on average, but both in gaps of over 3.5 eV were 0.8 too high; formation energies were 0.5 eV off for Schottky and Frenkel pairs, nearly all in halides, and a like calculation of neutral oxygen vacancies was 0.8 eV off; those tests had no larger supercell. All those tests but the oxygen vacancies' had VASP's energies for the supercells, and not our DFT code's. The cells weren't relaxed again in our DFT code, which would usually change the energies only slightly. A capture's relaxation and emission peak are more sensitive to that."}, "notes": ["Only the nearest neighbours are listed, so longer bonds may be left out. An element's sites are numbered in the order in which the structure lists them. HSE06 often makes so wide a gap too narrow, by a few tenths of an eV or, in the widest, by over 2 eV, so levels may lie further from one edge or both than is given, and one just inside the true gap may be missed. The edges' error also passes into the formation energies of charged states, and of those with a shallow or localised carrier.", "The remaining notes are on the crystal's structure and ground state.", "A real form can lie above another if it is made at high pressure or temperature. DFT can also misrank two forms, as r²SCAN puts rutile above anatase, and hcp Co above bcc.", "The gap in r²SCAN is typically 20 to 30% too narrow, by our tests."], "caution": "Some of these results are doubtful; see the notes after them.", "values": {"host_band_gap_eV": 6.56, "stable_charges": [2, 1, 0, -1], "further_charges_may_be_stable": true, "transition_levels": [{"charges": "+2/+1", "above_valence_band_eV": 1.0, "below_conduction_band_eV": 5.56}, {"charges": "+1/0", "above_valence_band_eV": 2.58, "below_conduction_band_eV": 3.99}, {"charges": "0/-1", "above_valence_band_eV": 4.83, "below_conduction_band_eV": 1.73}], "formation_energy_with_fermi_level_at_valence_band_top_eV": {"+2": -3.25, "+1": -2.25, "0": 0.33, "-1": 5.16}, "formation_energy_with_fermi_level_in_mid_gap_eV": 0.33, "growth_for_these_energies": {"favours_the_defect": "most", "chemical_potentials_from_elements_at_0_K_eV": {"V": -1.66, "Al": -3.24}, "in_equilibrium_with": ["solid V₂O₃ from the Materials Project"]}, "unpaired_electrons": {"+2": 0, "+1": 1, "0": 2, "-1": 3}, "capture_of_a_carrier": {"charge_before": 1, "captures": "electron", "zero_phonon_line_eV": 3.99, "relaxation_energy_eV": 1.09, "mean_phonon_energy_meV": 96, "huang_rhys_factor": null, "classical_barrier_to_nonradiative_capture_eV": null, "emission_peak_if_radiative_eV": 2.89, "emission_width_at_300_K_eV": 0.78}}, "structure": {"cell": {"a": 11.809, "b": 2.91, "c": 5.62, "beta": 104.05}, "sites": [["Al", "4i", 0.0904, 0, 0.2957], ["Al", "4i", 0.342, 0, 0.1828], ["O", "4i", 0.1606, 0, 0.6089], ["O", "4i", 0.1735, 0, 0.067], ["O", "4i", 0.4952, 0, 0.7573]], "relaxed_in": "r²SCAN", "starting_structure": "a measured one from the Crystallography Open Database"}, "ground_state": {"method": "r²SCAN", "program": "our DFT code", "energy_above_hull_meV_per_atom": 21, "magnetic_order": "none"}, "notes_on_the_results": {"notes": ["Charges from +2 to −2 were calculated, in a supercell of 100 atoms whose images lie 10.2 Å apart. There, at one mean-value k-point, away from Γ, VASP relaxed 68 defect structures with PBEsol, and then, with r²SCAN, the best at each charge that the defect held. A relaxation stops, often at its first step in the second functional, once it is predicted to gain under 4 meV more in the first or 8 meV in the second, and that gain is counted. One that runs out of steps may have up to 50 meV left. The size correction (after Kumagai and Oba) uses a static permittivity of 8.0 to 8.5 by axis. Each of two sites of Al had its own search through the charges. The numbers here are for the site Al2, on which the defect costs least in r²SCAN, to within 0.05 eV, at a charge of 0.", "Aligned by the mean electrostatic potential, HSE06's valence-band top lies 0.91 eV below r²SCAN's, and its conduction-band bottom 0.09 eV above r²SCAN's, whose gap is 5.56 eV with the supercell's settings. Unless it is said below, a deep level stays put while those edges move, so its depth changes by that edge's shift.", "The formation energies and levels are from single points in our DFT code with r²SCAN, at the same k-point, on the structures that VASP relaxed: the perfect cell's and the defect's at charges of +2, +1, 0, −1 and −2. The elements' energies are our DFT code's too, as the chemical potentials are. The structures, the spins, the orbitals that decide which states count, the changes in the larger supercell and the relaxation that follows a capture are VASP's. So are r²SCAN's own gap and band edges above. Any other structure's energy is VASP's, plus the two codes' difference at the nearest of those charges.", "With r²SCAN, VASP also relaxed the states that are stable or nearly so in a larger supercell, of 190 atoms whose images lie 12.9 Å apart, and corrected them likewise. That changed their energies by −0.06 eV at +2, −0.01 eV at +1, −0.01 eV at 0 and −0.06 eV at −1. The results include those changes, while the structures, the relaxation that follows a capture and any other state's energy are the first cell's. Counting from the valence-band top, the first cell alone gave (+2/+1) at 0.95 eV; (+1/0) at 2.57 eV; (0/−1) at 4.88 eV.", "At a charge of +2, it has 6 O at 1.78 to 2.04 Å, where Al had 6 O at 1.87 to 2.00 Å. At a charge of +1, with one unpaired electron and 92% of the atoms' spin on one V, it has 6 O at 1.86 to 2.05 Å, where Al had 6 O at 1.87 to 2.00 Å. At a charge of 0, with two unpaired electrons and 97% of the atoms' spin on one V, it has 6 O at 1.95 to 2.09 Å, where Al had 6 O at 1.87 to 2.00 Å. At a charge of −1, with three unpaired electrons and 98% of the atoms' spin on one V, it has 6 O at 2.05 to 2.14 Å, where Al had 6 O at 1.87 to 2.00 Å.", "At a charge of +1 the defect can capture an electron from the conduction-band bottom, which frees 3.99 eV. The atoms then move, by 1.0 amu^½ Å in mass-weighted distance, and give 1.09 eV to phonons, so the emission peaks at 2.89 eV. Of that relaxation, 0.44 eV is the correction for the cell's size, mostly for the ions' polarisation beyond it. The motion and its forces are only those within the cell. By the forces that set off that motion, the phonons' mean energy is 96 meV. That makes the band 0.76 eV wide at half its height in the cold, and 0.78 eV at 300 K. The classical barrier to capture and the Huang–Rhys factor are too sensitive to the small forces that were left on the initial structure to be given. Any error in HSE06's gap passes into these energies. Stiff modes rule the phonons' mean energy, so a Huang–Rhys factor made from it would be a lower bound. This isn't the light of a transition within V's own d or f shells, which wasn't calculated. In our tests in GaN, this method's emission peaks were 0.15 to 0.9 eV too low.", "Where V has a partly filled d or f shell, its levels are less sure, since r²SCAN misplaces such a shell. At a charge of −2 a state with four unpaired electrons lay lowest in PBEsol, but had some of its charge in a band. So the one that was kept, with two unpaired electrons, may be an excited state, and that charge more stable than it seems.", "The levels on the other site are only for information, and are from r²SCAN's energies in the first supercell, counted from HSE06's valence-band top. On Al1 it costs 0.73 eV more in mid-gap, and has (+2/+1) at 1.66 eV; (+1/0) at 3.17 eV; (0/−1) at 5.84 eV.", "With the Fermi level at the valence-band top, the formation energy is 12.79 eV at a charge of −2. By these runs that charge is never stable, and in a larger cell the defect may not keep it.", "O₂ is taken as no richer than at 1000 K and 1 bar, and all else is at 0 K. With the Fermi level less than 2.25 eV above the valence-band top, or less than 1.40 eV below the conduction-band bottom, its energy is below zero, so it would form until it had pushed the Fermi level back.", "The remaining notes are on the crystal's structure and ground state.", "The crystal lies 21 meV per atom above another structure of this formula, a measured one (COD 2300448) in space group R-3c."]}, "run_times": {"this_property": ["Our DFT code, r²SCAN single point, 7 runs: from 4 s (10 atoms, 96 k-points) to 1.9 min (100 atoms, 1 k-point, spin-polarised) on 4 vCPUs, summing to 6.1 min.", "Our DFT code, HSE06 single point with band energies (10 atoms, 80 k-points, bands at 3 k-points): 26 s on 16 vCPUs (AMD EPYC).", "Our DFT code, r²SCAN single point with band energies (10 atoms, 200 k-points, bands at 4 k-points): 7 s on 4 vCPUs (AMD EPYC).", "Our DFT code, r²SCAN DFPT Γ-point phonons, permittivity and Born charges with their ground state (10 atoms, 96 k-points, further k-points of its own for the field's response): 26 s on 4 vCPUs (Intel Xeon 6975P-C).", "pydefect, finite-size charge corrections, 59 runs: 2 to 3 s each on 4 vCPUs (AMD EPYC), summing to 2.1 min.", "Its runs, timed or not, include those on the perfect crystal, and any on an element, but not those behind its hull of competing phases."]}}